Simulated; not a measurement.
{"formula": "CsMo3Se3", "space_group": "P6_3/m", "property": "shifts of the vibrations at Γ with pressure", "method": {"name": "harmonic modes at Γ, from force constants by displacements in r²SCAN+rVV10, in cells with 2% less and more volume, with the shape and atoms relaxed", "program": "The DFT code, with our own scripts for the modes and their slopes", "known_error": "In our only test on a metal, Sb, the slope was nearly twice the measured one, while in 14 insulators without moments, half of 62 measured slopes, all under 10 cm⁻¹ per GPa, were met within 0.4."}, "notes": ["A Grüneisen parameter is −d ln ν/d ln V, and a slope is that times the frequency over the bulk modulus, both at zero pressure and 0 K.", "Under 50 cm⁻¹ neither a Grüneisen parameter nor a slope counts as a value, since a small error in the forces can change them much.", "In our tests, two codes' Grüneisen parameters differed by up to 0.15 for lines above 170 cm⁻¹, and mostly by up to 0.4 for those from 90 to 150, and none under 90 was compared. For a line near 90 cm⁻¹ that pressure softens fast, they were −5.9 and −4.4.", "In our tests on 20 non-magnetic metals in r²SCAN, 1.5 times the k-points along each axis changed the highest line's Grüneisen parameter by 3% or less in 18, and by 10 and 14% in the other two."], "caution": "Some of these results are doubtful; see the notes after them.", "values": {"highest_mode_slope_cm-1_per_GPa": 2.2, "highest_mode_gruneisen_parameter": 0.22, "least_gruneisen_parameter_of_modes_from_50_cm-1": 0.12, "modes": [{"frequency_cm-1": 44, "symmetry": "Bg", "allowed_in": "neither Raman nor infrared", "gruneisen_parameter": null, "slope_cm-1_per_GPa": null, "kinetic_energy_and_motion": "Cs 99%"}, {"frequency_cm-1": 50, "symmetry": "Ag", "allowed_in": "Raman", "gruneisen_parameter": null, "slope_cm-1_per_GPa": null, "kinetic_energy_and_motion": "Se 74%, Mo 26%"}, {"frequency_cm-1": 51, "symmetry": "Au", "allowed_in": "infrared", "gruneisen_parameter": 3.6, "slope_cm-1_per_GPa": 6.4, "kinetic_energy_and_motion": "Cs 80%"}, {"frequency_cm-1": 66, "symmetry": "E2g", "allowed_in": "Raman", "gruneisen_parameter": 3.1, "slope_cm-1_per_GPa": 7.1, "kinetic_energy_and_motion": "Cs 98%"}, {"frequency_cm-1": 73, "symmetry": "E1u", "allowed_in": "infrared", "gruneisen_parameter": 3.4, "slope_cm-1_per_GPa": 8.5, "kinetic_energy_and_motion": "Cs 78%"}, {"frequency_cm-1": 112, "symmetry": "E1g", "allowed_in": "Raman", "gruneisen_parameter": 0.7, "slope_cm-1_per_GPa": 2.6, "kinetic_energy_and_motion": "Se 85%"}, {"frequency_cm-1": 120, "symmetry": "Bg", "allowed_in": "neither Raman nor infrared", "gruneisen_parameter": 0.9, "slope_cm-1_per_GPa": 3.9, "kinetic_energy_and_motion": "Se 60%, Mo 39%"}, {"frequency_cm-1": 125, "symmetry": "Bu", "allowed_in": "neither Raman nor infrared", "gruneisen_parameter": 0.7, "slope_cm-1_per_GPa": 2.8, "kinetic_energy_and_motion": "Se 96%"}, {"frequency_cm-1": 130, "symmetry": "E2g", "allowed_in": "Raman", "gruneisen_parameter": 0.8, "slope_cm-1_per_GPa": 3.8, "kinetic_energy_and_motion": "Se 96%"}, {"frequency_cm-1": 135, "symmetry": "E2u", "allowed_in": "neither Raman nor infrared", "gruneisen_parameter": 0.6, "slope_cm-1_per_GPa": 2.9, "kinetic_energy_and_motion": "Se 98%"}, {"frequency_cm-1": 138, "symmetry": "E1u", "allowed_in": "infrared", "gruneisen_parameter": 0.7, "slope_cm-1_per_GPa": 3.5, "kinetic_energy_and_motion": "Se 90%"}, {"frequency_cm-1": 167, "symmetry": "E2g", "allowed_in": "Raman", "gruneisen_parameter": 0.5, "slope_cm-1_per_GPa": 2.8, "kinetic_energy_and_motion": "Se 81%, Mo 18%"}, {"frequency_cm-1": 173, "symmetry": "Bg", "allowed_in": "neither Raman nor infrared", "gruneisen_parameter": 1.21, "slope_cm-1_per_GPa": 7.2, "kinetic_energy_and_motion": "Mo 61%, Se 39%; stretches Mo–Se"}, {"frequency_cm-1": 174, "symmetry": "Au", "allowed_in": "infrared", "gruneisen_parameter": 0.61, "slope_cm-1_per_GPa": 3.7, "kinetic_energy_and_motion": "Se 57%, Mo 43%; stretches Mo–Se"}, {"frequency_cm-1": 191, "symmetry": "Bu", "allowed_in": "neither Raman nor infrared", "gruneisen_parameter": 0.39, "slope_cm-1_per_GPa": 2.5, "kinetic_energy_and_motion": "Se 99%; stretches Mo–Se"}, {"frequency_cm-1": 202, "symmetry": "Ag", "allowed_in": "Raman", "gruneisen_parameter": 0.26, "slope_cm-1_per_GPa": 1.8, "kinetic_energy_and_motion": "Se 71%, Mo 29%; stretches Mo–Se"}, {"frequency_cm-1": 206, "symmetry": "Ag", "allowed_in": "Raman", "gruneisen_parameter": 0.36, "slope_cm-1_per_GPa": 2.5, "kinetic_energy_and_motion": "Se 53%, Mo 47%; stretches Mo–Se"}, {"frequency_cm-1": 210, "symmetry": "E1u", "allowed_in": "infrared", "gruneisen_parameter": 0.23, "slope_cm-1_per_GPa": 1.7, "kinetic_energy_and_motion": "Mo 55%, Se 45%; stretches Mo–Se"}, {"frequency_cm-1": 219, "symmetry": "E2g", "allowed_in": "Raman", "gruneisen_parameter": 0.18, "slope_cm-1_per_GPa": 1.4, "kinetic_energy_and_motion": "Mo 93%"}, {"frequency_cm-1": 222, "symmetry": "E1g", "allowed_in": "Raman", "gruneisen_parameter": 0.38, "slope_cm-1_per_GPa": 2.9, "kinetic_energy_and_motion": "Mo 85%; stretches Mo–Se"}, {"frequency_cm-1": 265, "symmetry": "E2u", "allowed_in": "neither Raman nor infrared", "gruneisen_parameter": 0.42, "slope_cm-1_per_GPa": 3.9, "kinetic_energy_and_motion": "Mo 98%; stretches Mo–Se"}, {"frequency_cm-1": 266, "symmetry": "E1u", "allowed_in": "infrared", "gruneisen_parameter": 0.21, "slope_cm-1_per_GPa": 2.0, "kinetic_energy_and_motion": "Mo 79%, Se 21%; stretches Mo–Se"}, {"frequency_cm-1": 287, "symmetry": "Bu", "allowed_in": "neither Raman nor infrared", "gruneisen_parameter": 0.18, "slope_cm-1_per_GPa": 1.8, "kinetic_energy_and_motion": "Mo 96%; stretches Mo–Se"}, {"frequency_cm-1": 291, "symmetry": "Bu", "allowed_in": "neither Raman nor infrared", "gruneisen_parameter": 0.15, "slope_cm-1_per_GPa": 1.5, "kinetic_energy_and_motion": "Mo 98%"}, {"frequency_cm-1": 296, "symmetry": "Ag", "allowed_in": "Raman", "gruneisen_parameter": 0.12, "slope_cm-1_per_GPa": 1.2, "kinetic_energy_and_motion": "Mo 98%"}, {"frequency_cm-1": 303, "symmetry": "E2g", "allowed_in": "Raman", "gruneisen_parameter": 0.22, "slope_cm-1_per_GPa": 2.2, "kinetic_energy_and_motion": "Mo 86%; stretches Mo–Se"}], "bulk_modulus_GPa": 29, "percent_change_of_axes_for_1_percent_of_volume": {"a": 0.46, "c": 0.08}}, "structure": {"cell": {"a": 9.565, "c": 4.482}, "sites": [["Cs", "2c", "1/3", "2/3", 0.25], ["Mo", "6h", 0.0244, 0.1698, 0.25], ["Se", "6h", 0.3395, 0.2891, 0.25]], "relaxed_in": "r²SCAN+rVV10", "starting_structure": "a calculated one from the Materials Project"}, "ground_state": {"method": "r²SCAN+rVV10", "program": "dft", "energy_above_hull_meV_per_atom": 0, "magnetic_order": "none"}, "notes_on_the_results": {"notes": ["If it's really a metal, free electrons largely hide the infrared lines.", "Its harmonic spectrum, by frozen waves, leaves it unsettled whether any mode is imaginary. The lowest came out at 73i cm⁻¹ at Γ. This metal's bands cross so steeply that the k-mesh of its ground state shows a gap. In our test on such a metal, KMo₃Se₃, a strongly imaginary mode vanished with three times the k-points along its chains.", "The remaining notes are on the crystal's structure and ground state.", "The ground state's bands, in r²SCAN+rVV10, touch or overlap only slightly, and that functional can close a real gap."]}, "run_times": {"this_property": ["r²SCAN+rVV10 relaxation in a fixed cell, 5 runs (14 atoms, 144 k-points): from 4 s (1 step) to 12 s (3 steps) on 16 vCPUs, summing to 35 s.", "r²SCAN+rVV10 finite-difference Γ-point phonons with their ground state, 3 runs (14 atoms, 297 k-points): 17 to 20 min each on 16 vCPUs (Intel Xeon), summing to 55 min.", "Together these used 15 vCPU-hours."]}}